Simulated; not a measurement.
{"formula": "NaNp2F7", "space_group": "C2/m", "property": "band gap", "method": {"name": "HSE06, without phonons or spin–orbit coupling", "program": "dft", "known_error": "We have no test on such magnets, and in our tests on four magnetic dioxides of actinides HSE06 missed the measured gap by 0.3 eV on average."}, "notes": ["Spin–orbit coupling, which is left out, splits a partly filled f shell, and may change this gap markedly.", "The remaining notes are on the crystal's structure and ground state.", "A partly filled 5f shell has several states in r²SCAN, and a calculation can end in one that is up to 0.1 eV per atom above the lowest, with another gap and another ranking of the magnetic orders. An order of the 5f electrons can distort a crystal far more here than it really does: in our tests it strained a cubic one by 3.5%.", "The ground state's moments on neptunium are the spins alone, without the orbital moments that spin–orbit coupling brings. The real moments on neptunium, and their order, may be quite different, or they may vanish.", "r²SCAN puts the filled 5f levels of neptunium too high and the empty ones too low, so the real gap may be much wider than r²SCAN's, as it was by 1.5 to 2 eV in our tests of three dioxides.", "r²SCAN can choose the wrong magnetic order, or give one to a crystal that really has none."], "structure": {"cell": {"a": 7.114, "b": 4.17, "c": 11.311, "beta": 107.98}, "sites": [["Na", "2a", 0, 0, 0], ["Np", "4i", 0.4723, 0, 0.2881], ["F", "2d", 0, 0.5, 0.5], ["F", "4i", 0.109, 0, 0.2318], ["F", "4i", 0.1752, 0, 0.6706], ["F", "4i", 0.3716, 0, 0.0801]], "relaxed_in": "r²SCAN", "starting_structure": "a calculated one from the Alexandria database"}, "values": {"band_gap_eV": 3.36, "gap_type": "direct", "valence_top_at": "Γ", "conduction_bottom_at": "Γ", "least_direct_gap_eV": 3.36, "band_gap_with_spin_orbit_eV": null}, "ground_state": {"method": "r²SCAN", "program": "dft", "energy_above_hull_meV_per_atom": 97, "band_gap_eV": 1.81, "band_gap_with_spin_orbit_eV": 1.62, "magnetic_order": "antiferromagnetic"}, "notes_on_the_results": {"notes": ["HSE06 with spin–orbit coupling isn't set up here for magnets. The change that the coupling makes in r²SCAN would leave a gap of 3.17 eV, but what it does to this partly filled shell there needn't hold in HSE06.", "The remaining notes are on the crystal's structure and ground state.", "The crystal's relaxation began in space group R-3m with 10 atoms in the primitive cell, and didn't keep that symmetry."]}, "run_times": {"this_property": ["HSE06 single point with band energies, 2 runs (10 atoms, 50 k-points, bands at 7 k-points, spin-polarised): 2.6 to 4.6 min each on 16 vCPUs (Intel Xeon).", "PBEsol+U single point, 2 runs (10 atoms, 15 k-points, spin-polarised): 20 to 21 s each on 4 vCPUs (Intel Xeon).", "PBEsol+U search for the lowest filling of the orbitals (10 atoms, 15 k-points, spin-polarised, light settings): 49 s on 4 vCPUs (Intel Xeon).", "Together these used 2.0 vCPU-hours."]}}